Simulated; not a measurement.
{"formula": "GaTe", "space_group": "C2/m", "property": "the optical frequencies, with the atoms that move in each", "method": {"name": "lattice dynamics at Γ, starting from the crystal as relaxed in vdW-DF2", "program": "VASP 6.6.1", "run_in": "vdW-DF2", "as_run": ["VASP calculated the vibrations at Γ from displacements in vdW-DF2, for the relaxed crystal."], "in_general": "The harmonic frequencies at the zone centre of the primitive cell are calculated in the ground state's own method and magnetic order, for a metal or an insulator. They leave out the longitudinal shift, anharmonicity and the rest of the zone, so they can't show that a crystal is stable. Against 15 or more crystals' measurements, r²SCAN's and HSE06's highest frequency was typically 2 or 3% off, more if soft. Our DFT code gives the force constants, or VASP the forces on displaced atoms, from which our own scripts take them. The scripts impose the crystal's symmetry and the acoustic sum rule, and find the modes."}, "notes": ["VASP calculated the vibrations at Γ from displacements in vdW-DF2, for the relaxed crystal."], "values": {"lowest_optical_vibration_at_Γ_in_cm⁻¹": 37, "highest_vibration_at_Γ_without_the_longitudinal_shift_in_cm⁻¹": 241}, "structure": {"cell": {"a": 18.284, "b": 4.316, "c": 10.995, "beta": 104.11}, "sites": [["Ga", "4i", 0.0631, 0, 0.0809], ["Ga", "4i", 0.262, 0, 0.7022], ["Ga", "4i", 0.3655, 0, 0.5846], ["Te", "4i", 0.0389, 0, 0.3262], ["Te", "4i", 0.3381, 0, 0.3247], ["Te", "4i", 0.3446, 0, 0.9516]], "relaxed_in": "vdW-DF2", "starting_structure": "a measured one from the Crystallography Open Database"}, "notes_on_the_results": {"notes": ["Optical vibrations at Γ in cm⁻¹, each with the element that has the largest share of its kinetic energy: 37 (64% Te), 37 (64% Te), 38 (64% Te), 46 (70% Te), 46 (65% Te), 51 (63% Te), 58 (66% Te), 59 (61% Te), 63 (63% Te), 68 (63% Te), 81 (62% Te), 82 (82% Te), 87 (93% Te), 95 (91% Te), 96 (95% Te), 111 (50% Ga), 118 (64% Te), 127 (60% Ga), 130 (66% Ga), 133 (64% Ga), 136 (64% Ga), 137 (64% Ga), 141 (64% Ga), 142 (65% Ga), 145 (72% Ga), 165 (71% Ga), 172 (68% Ga), 180 (75% Ga), 181 (75% Ga), 183 (84% Ga), 226 (95% Ga), 233 (95% Ga), 241 (93% Ga). In a polar crystal these are the transverse frequencies.", "Each element's frequency in cm⁻¹, if one of its atoms moved in every primitive cell, all in step, with the other atoms held, as a root mean square over sites and directions: Ga 148 and Te 96. The root mean square of all the frequencies at Γ, with the three acoustic ones as zero, is 125 cm⁻¹."]}, "run_times": {"this_calculation": ["VASP, vdW-DF2 forces in one displaced cell for Γ phonons, 48 runs (12 atoms): from 2.6 min (108 k-points) to 35 min (432 k-points) on 16 vCPUs, summing to 7.2 h."]}}